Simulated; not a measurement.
{"formula": "CsSrTiBr6", "space_group": "P1", "property": "effective masses", "method": {"name": "r²SCAN+U+rVV10 without spin–orbit coupling or phonons, as the bare bands' conductivity masses, averaged over each edge's carriers at 300 K", "program": "The DFT code and BoltzTraP2 26.3.1"}, "notes": ["A carrier's mass is the harmonic mean over directions.", "The distance to the next band is the least at one k-point, among the states within 0.1 eV of the edge.", "A density-of-states mass is that of one band with both spins which would hold as many carriers.", "The moments are held in their order, which a real crystal may have lost at 300 K. Another order, even of nearly the same energy, can halve or double a heavy mass.", "These masses can depend strongly on the U, and with the same U two codes differed by a quarter in one of our tests. Real carriers in such a crystal may hop as small polarons, which are left out.", "Coordinates of k are in the reciprocal axes of the conventional cell.", "The remaining notes are on the crystal's structure and ground state.", "In our tests on five chlorides and bromides, the gap in r²SCAN with a U was up to 1.5 eV too narrow.", "r²SCAN+U+rVV10 can choose the wrong magnetic order, or give one to a crystal that really has none.", "A U can give moments to a compound with one d electron that really has none, as it does the metal SrVO₃, and VO₂, whose ions really pair.", "With a U, an order of the d orbitals can distort a crystal far more than it really does."], "caution": "Some of these results are doubtful; see the notes after them.", "structure": {"cell": {"a": 6.347, "b": 7.287, "c": 7.326, "alpha": 60.75, "beta": 89.6, "gamma": 89.51}, "sites": [["Cs", "1a", 0, 0, 0], ["Sr", "1a", 0.3945, 0.3323, 0.3296], ["Ti", "1a", 0.2909, 0.6698, 0.6637], ["Br", "1a", 0.0474, 0.9969, 0.5344], ["Br", "1a", 0.0483, 0.5391, 0.4699], ["Br", "1a", 0.0493, 0.4701, 0.9964], ["Br", "1a", 0.5185, 0.3336, 0.7402], ["Br", "1a", 0.5212, 0.9123, 0.3359], ["Br", "1a", 0.5228, 0.7402, 0.9097]], "relaxed_in": "r²SCAN+U+rVV10 (U = 1.4 eV on Ti)", "starting_structure": "a calculated one from the Alexandria database"}, "values": {"electron_mass_mₑ": 11, "electron_masses_by_direction_mₑ": {"at 7° from b": 5.2, "along a": 16, "at 7° from the normal to the ab plane": 36}, "electron_density_of_states_mass_mₑ": 6.5, "effective_density_of_conduction_states_at_300_K_per_cm3": 4.1e+20, "conduction_bottom_at": "zone-boundary point k = (0, 0, 0.5)", "distance_to_the_next_conduction_band_of_its_spin_eV": 0.03, "distance_to_the_conduction_bottom_of_the_other_spin_eV": 0.66, "hole_mass_mₑ": 6.7, "hole_masses_by_direction_mₑ": {"at 20° from the normal to the bc plane": 5.2, "at 11° from the normal to the ab plane": 7.2, "at 17° from b": 8.6}, "hole_density_of_states_mass_mₑ": 3.4, "effective_density_of_valence_states_at_300_K_per_cm3": 1.6e+20, "valence_top_at": "zone-boundary point k = (0, 0, 0.5)", "distance_to_the_next_valence_band_of_its_spin_eV": 1.02, "distance_to_the_valence_top_of_the_other_spin_eV": 1.11}, "ground_state": {"method": "r²SCAN+U+rVV10", "program": "dft", "energy_above_hull_meV_per_atom": 62, "magnetic_order": "ferromagnetic", "kind_of_order_is_decided_in_this_method": false}, "notes_on_the_results": {"notes": ["The remaining notes are on the crystal's structure and ground state.", "The crystal's relaxation moved far from the starting structure.", "The crystal's relaxation began in space group P312 with 9 atoms in the primitive cell, and didn't keep that symmetry.", "The magnetic order is undecided, since the lowest states are too close to rank with confidence.", "The gap depends on the order: in r²SCAN+U+rVV10 and on the same k-points, another state, with opposed spins and no net moment, has a gap that is 0.07 eV wider."], "on_the_method": {"known_error": "We have no test on magnets or on bands as narrow as its electrons' and holes', whose masses depend strongly on the functional and the U, and whose real carriers often hop as small polarons."}}, "run_times": {"this_property": ["r²SCAN+U+rVV10 single point with band energies, 4 runs (9 atoms, 150 k-points, spin-polarised): from 48 s (bands at 110 k-points) to 80 s (bands at 320 k-points) on 16 vCPUs (Intel Xeon), summing to 4.5 min.", "BoltzTraP2, band interpolation and Boltzmann transport (9 atoms, 3 bands, 370 irreducible k-points): 4 s on 4 vCPUs (AMD EPYC).", "Together these used 71 vCPU-minutes."]}}